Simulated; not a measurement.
{"formula": "Sc4BBr5", "space_group": "C2/m", "property": "electric field gradients and quadrupole couplings", "method": {"name": "r²SCAN", "program": "dft", "known_error": "In our tests on 74 crystals, 83 quadrupole couplings of various elements lay typically 10% from the measured ones, and within 25% four times in five, though small ones can be far off."}, "notes": ["The gradients are for atoms at rest. Vzz is the tensor's principal value of largest size. A coupling is the size of eQVzz/h, for the isotope's tabulated quadrupole moment Q (Stone, IAEA, INDC(NDS)-0833, 2021). A site's number counts its element's sites in the structure's order."], "caution": "Some of these results are doubtful; see the notes after them.", "structure": {"cell": {"a": 17.064, "b": 3.681, "c": 7.695, "beta": 102.93}, "sites": [["Sc", "4i", 0.1379, 0, 0.0715], ["Sc", "4i", 0.5002, 0, 0.2029], ["B", "2a", 0, 0, 0], ["Br", "2c", 0, 0, 0.5], ["Br", "4i", 0.3304, 0, 0.1671], ["Br", "4i", 0.335, 0, 0.6653]], "relaxed_in": "r²SCAN", "starting_structure": "a calculated one from the Open Quantum Materials Database"}, "values": {"sites": {"Sc1": {"Vzz_1e21_V_per_m2": -2.3, "asymmetry": 0.29, "isotope": "45Sc", "quadrupole_coupling_size_MHz": 12.2, "highest_NQR_line_MHz": 2.6}, "Sc2": {"Vzz_1e21_V_per_m2": 3.21, "asymmetry": 0.55, "isotope": "45Sc", "quadrupole_coupling_size_MHz": 17.1, "highest_NQR_line_MHz": 3.55}, "B": {"Vzz_1e21_V_per_m2": -0.24, "asymmetry": 0.14, "isotope": "11B", "quadrupole_coupling_size_MHz": 0.231, "highest_NQR_line_MHz": 0.116}, "Br1": {"Vzz_1e21_V_per_m2": -17.6, "asymmetry": 0.49, "Vzz_axis": "at 89° to its shortest bond (to Sc)", "isotope": "79Br", "quadrupole_coupling_size_MHz": 132, "highest_NQR_line_MHz": 68.5}, "Br2": {"Vzz_1e21_V_per_m2": 6.9, "asymmetry": 0.04, "Vzz_axis": "at 64° to its shortest bond (to Sc)", "isotope": "79Br", "quadrupole_coupling_size_MHz": 51.5, "highest_NQR_line_MHz": 25.8}, "Br3": {"Vzz_1e21_V_per_m2": 3.37, "asymmetry": 0.51, "Vzz_axis": "at 48° to its shortest bond (to Sc)", "isotope": "79Br", "quadrupole_coupling_size_MHz": 25.1, "highest_NQR_line_MHz": 13.1}}}, "ground_state": {"method": "r²SCAN", "program": "dft", "energy_above_hull_meV_per_atom": 0, "magnetic_order": "none"}, "notes_on_the_results": {"notes": ["By Löwdin's projections, Br1's p orbital along the axis of Vzz holds 1.93 electrons, and the two across it 1.80 each on average; Br2's p orbital along the axis of Vzz holds 1.78 electrons, and the two across it 1.82 each on average; Br3's p orbital along the axis of Vzz holds 1.78 electrons, and the two across it 1.81 each on average. These counts move charge from anions to cations, so they compare only between sites with like neighbours, and to about 0.03 electron. In our tests an imbalance of under 0.2 electron followed the gradient poorly.", "At Sc1, Sc2 and B, a coarser mesh of k-points may change the gradient by up to a quarter, or by 0.04 × 10²¹ V/m² where it is small."]}, "run_times": {"this_property": ["r²SCAN single point with electric field gradients, 2 runs (10 atoms): 27 s (972 k-points) and 35 s (1,728 k-points) on 16 vCPUs (Intel Xeon).", "r²SCAN single point (10 atoms, 450 k-points): 17 s on 16 vCPUs (Intel Xeon).", "Together these used 21 vCPU-minutes."]}}